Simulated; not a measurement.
{"formula": "Cu2ZnSnSe4", "space_group": "I-42m", "property": "the optical frequencies, with the atoms that move in each", "method": {"name": "lattice dynamics at Γ, starting from the crystal as relaxed in PBEsol", "program": "our DFT code", "run_in": "PBEsol", "as_run": ["Our DFT code calculated the vibrations at Γ by perturbation theory in PBEsol, for the relaxed crystal."], "in_general": "The harmonic frequencies at the zone centre of the primitive cell are calculated in the ground state's own method and magnetic order, for a metal or an insulator. They leave out the longitudinal shift, anharmonicity and the rest of the zone, so they can't show that a crystal is stable. Against 15 or more crystals' measurements, r²SCAN's and HSE06's highest frequency was typically 2 or 3% off, more if soft. Our DFT code gives the force constants, or VASP the forces on displaced atoms, from which our own scripts take them. The scripts impose the crystal's symmetry and the acoustic sum rule, and find the modes."}, "notes": ["Our DFT code calculated the vibrations at Γ by perturbation theory in PBEsol, for the relaxed crystal."], "values": {"lowest_optical_vibration_at_Γ_in_cm⁻¹": 56, "highest_vibration_at_Γ_without_the_longitudinal_shift_in_cm⁻¹": 223}, "structure": {"cell": {"a": 5.661, "c": 11.305}, "sites": [["Cu", "4d", 0, 0.5, 0.25], ["Zn", "2a", 0, 0, 0], ["Sn", "2b", 0, 0, 0.5], ["Se", "8i", 0.2396, 0.2396, 0.1361]], "relaxed_in": "PBEsol", "starting_structure": "a calculated one from the Materials Project"}, "notes_on_the_results": {"notes": ["Optical vibrations at Γ in cm⁻¹, each with the element that has the largest share of its kinetic energy: 56 (×2, 39% Se), 66 (71% Cu), 77 (35% Sn), 83 (×2, 39% Se), 154 (79% Cu), 157 (×2, 60% Cu), 171 (100% Se), 179 (100% Se), 186 (100% Se), 192 (×2, 49% Se), 202 (×2, 60% Se), 209 (71% Se), 213 (×2, 61% Se), 220 (50% Zn), 223 (61% Se).", "Each element's frequency in cm⁻¹, if one of its atoms moved in every primitive cell, all in step, with the other atoms held, as a root mean square over sites and directions: Cu 140, Zn 151, Sn 149 and Se 167. The root mean square of all the frequencies at Γ, with the three acoustic ones as zero, is 156 cm⁻¹."], "on_the_method": {"caveats": ["This is the stannite ordering. Neutron studies find the kesterite ordering, with Cu and Zn partly mixed."]}}, "run_times": {"this_calculation": ["Our DFT code, PBEsol DFPT Γ-point phonons with their ground state (8 atoms, 600 k-points): 7.1 min on 16 vCPUs (AMD EPYC)."]}}